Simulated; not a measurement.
{"formula": "La2Ni3IrP4", "space_group": "P-4m2", "property": "Bader charges", "method": {"name": "r²SCAN, with Bader's analysis of the density", "program": "our DFT code", "known_error": "In our tests on over 100 crystals, our DFT code's and VASP's mean charges of an element differed by 0.01 e in the median, and by about 0.3 e at most, in perchlorates, where our DFT code's match a calculation with all the electrons."}, "notes": ["Sites are numbered by element in the order of the structure's list, and are given only where an element's atoms differ by 0.05 e or more.", "A Bader charge is not an oxidation state: in a salt it's usually smaller, and in an alloy it also counts how the atoms share the space.", "Our own script averages the atoms' charges, and gives any maximum of the density on a bond between two like atoms of a non-metal or metalloid to those atoms.", "Electrons between the atoms, as in an electride, count as an atom's unless the density has a maximum there.", "The values leave out spin–orbit coupling.", "The remaining notes are on the crystal's structure and ground state.", "r²SCAN can give a metal moments that are too large, or that the real one lacks, and can choose the wrong order."], "caution": "The crystal's structure or ground state is in some doubt; see the notes after the results.", "values": {"mean_charges_e": {"La": 1.57, "Ni": 0.01, "Ir": -0.64, "P": -0.63}, "charges_of_unlike_sites_e": {"Ni1": 0.18, "Ni2": -0.07, "P1": -0.58, "P2": -0.59, "P3": -0.68}, "mean_basin_volumes_Å3": {"La": 19.0, "Ni": 11.9, "Ir": 19.1, "P": 16.4}}, "structure": {"cell": {"a": 4.1, "c": 9.435}, "sites": [["La", "2g", 0, 0.5, 0.2592], ["Ni", "1a", 0, 0, 0], ["Ni", "2g", 0, 0.5, 0.6085], ["Ir", "1b", 0.5, 0.5, 0], ["P", "1c", 0.5, 0.5, 0.5], ["P", "1d", 0, 0, 0.5], ["P", "2g", 0, 0.5, 0.8635]], "relaxed_in": "r²SCAN", "starting_structure": "a calculated one from the Alexandria database"}, "ground_state": {"method": "r²SCAN", "program": "our DFT code", "energy_above_hull_meV_per_atom": 64, "magnetic_order": "ferromagnetic", "kind_of_order_is_decided_in_this_method": false}, "notes_on_the_results": {"notes": ["The remaining notes are on the crystal's structure and ground state.", "The magnetic order is undecided, since the lowest states are too close to rank with confidence."]}, "run_times": {"this_property": ["Our DFT code, r²SCAN single point with Bader charges (10 atoms, 576 k-points, spin-polarised): 46 s on 16 vCPUs (AMD EPYC)."]}}